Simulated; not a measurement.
{"property": "migration barrier of a dopant or an impurity", "host": "TiO2", "host_structure": "anatase", "guest": "Zn", "defect": "interstitial Zn", "charge": 2, "unpaired_electrons": 0, "choice_of_charge": "A rough first look in r²SCAN tried the charges +2 and 0, and set aside 0, for which it had no lowest form that held its carriers. This one was taken as the only one left. It needn't be the stable one at a given Fermi level.", "definition": "The highest point of the lowest path that was found on which the guest can travel without end in at least one direction, counted from the defect's lowest form (a form is a relaxed local minimum), at a fixed charge and spin. As for diffusion in equilibrium, the path needn't pass through that form, though a guest that starts there has to get out of it first. The guest may take a host atom's site while that atom stays beside it (within 3.3 Å for the lowest form, unless the path has a lower one, and about 4.7 Å on the way, or 0.3 Å more in the larger cell). It leaves out the energy to form the defect, and any trapping at others.", "method": "Plane-wave PAW DFT in our DFT code, on the host's r²SCAN lattice, with the supercell fixed and all atoms free. Forms were relaxed from many starts and joined by climbing-image elastic bands, in r²SCAN at 420 eV, in 96 sites with one mean-value k-point. The search then went on from its low forms and hops in 216 sites with one mean-value k-point. In all it took 41 relaxations and 21 bands in r²SCAN. r²SCAN's barrier is from single points on the deciding structures, at 520 eV with 2×2×2 k-points. HSE06's adds to each of those the change from r²SCAN to HSE06 in the 96-site cell, where both relaxed the forms and the bands. HSE06 had no search of its own. The barrier has no spin polarisation. Single points at 420 eV, with the searches' k-points, then tested the lowest form and the highest saddle against r²SCAN's triplet and, if that lay under 2.5 eV above, against a start with opposite spins. Warnings about magnetism can come from those. A charged cell has a uniform background, and no correction, which would nearly cancel in a barrier. There is no zero-point, thermal, spin–orbit or added dispersion term.", "known_errors": "Against measured barriers of interstitials, r²SCAN missed 13 in covalent semiconductors, mostly silicon, by 0.11 eV on average (at worst 0.75 too low); 5 of H, Li and He in TiO₂, SnO₂ and In₂O₃ by 0.42 eV on average (at worst 1.15 too low); and 10 loosely measured ones, most in nitrides, by 0.43 eV on average (at worst 1.15 too low). HSE06 did about as well. None was of a halogen or in HfO₂, ZrO₂ or Al₂O₃, and a measured barrier can include trapping or be along a harder direction. The search can miss a lower form or path. A second one, with other random starts and twice the effort, moved 3 of 97 barriers by over 0.1 eV. VASP, on the same structures, came within 0.02 eV of 18 r²SCAN barriers of closed-shell defects in hosts with a gap, on average, and 0.11 at worst.", "migration_barrier_eV": {"r2SCAN": 0.64, "HSE06": 0.66}, "r2SCAN_barrier_is_for_travel": "in all three dimensions", "directions": {"about": "These are r²SCAN's as relaxed, and those by extent count from form A. Directions and planes are in the conventional cell, and stand for their equivalents, which together may span more dimensions than one path does. All but the lowest had a lighter search, and so are upper bounds.", "r2SCAN_barriers_by_extent_of_travel_eV": {"in all three dimensions": 0.64}}, "path": {"about": "Structures and energies here are r²SCAN's as relaxed, before the final single points, and energies count from form A. A letter stands for all of a form's copies by symmetry, and a hop may be taken either way. Up to five of the lowest forms are listed, with those on the path. Other atoms than those named may lie well off their sites.", "forms": {"A": {"r2SCAN_energy_eV": 0.0, "is": "Zn between the sites. Nearest to the guest are 5 O at 1.95 to 2.19 Å."}, "B": {"r2SCAN_energy_eV": 1.75, "is": "Zn 0.3 Å from a site of Ti, with a displaced Ti atom 2.6 Å from it. Nearest to the guest are 6 O at 1.87 to 2.32 Å."}}, "hops": [{"hop": 1, "between": ["A", "A"], "largest_moves": "Zn by 2.4 Å", "r2SCAN_energies_along_it_eV": [0.0, 0.37, 0.64, 0.53, 0.17, 0.0], "is_the_highest": true}], "a_sequence_of_hops_that_repeats": [1], "at_the_highest_saddle": "Nearest to the guest are 2 O at 1.93 Å and 4 O at 2.14 Å."}, "r2SCAN_as_relaxed_by_sites_in_the_supercell_eV": {"96": 0.63, "216": 0.64, "96, for the larger cell's form and saddle": 0.63}, "structures": {"about": "The cells are the host's r²SCAN ones. The atoms are those within 4.5 Å of the guest, in Å from it, as r²SCAN relaxed them. The saddle needn't lie beside the lowest form.", "space_group": "I4_1/amd (141)", "conventional_cell_ang": [[3.778, 0.0, 0.0], [0.0, 3.778, 0.0], [0.0, 0.0, 9.583]], "supercell_ang": [[0.0, 11.334, -9.583], [-11.334, 0.0, -9.583], [-11.334, 0.0, 9.583]], "lowest_form": ["Zn 0.00 0.00 0.00", "O 1.95 0.00 -0.08", "O -1.95 0.00 -0.08", "O 0.00 -1.81 -0.84", "O 0.00 1.81 -0.84", "O 0.00 0.00 2.19", "Ti 2.01 0.00 1.97", "Ti -2.01 0.00 1.97", "Ti 2.01 1.99 -0.49", "Ti -2.01 -1.99 -0.48", "Ti 2.01 -1.99 -0.48", "Ti -2.01 1.99 -0.49", "O 1.93 1.89 1.50", "O -1.93 1.89 1.50", "O 1.94 -1.89 1.50", "O -1.94 -1.89 1.50", "O 0.00 0.00 -3.23", "Ti 0.00 1.91 -2.86", "Ti 0.00 -1.91 -2.86", "O 1.90 1.93 -2.44", "O -1.90 1.93 -2.44", "O 1.90 -1.93 -2.44", "O -1.90 -1.93 -2.44", "O 1.89 -3.80 -0.08", "O -1.89 -3.80 -0.08", "O 1.89 3.80 -0.08", "O -1.89 3.80 -0.08", "Ti 0.00 0.00 4.27", "O 1.89 0.00 3.88", "O -1.90 0.00 3.88", "O 3.82 1.90 -0.88", "O -3.82 1.90 -0.88", "O -3.82 -1.90 -0.88", "O 3.82 -1.90 -0.88", "O 0.00 -3.76 2.32", "O 0.00 3.76 2.32", "O 3.83 0.00 2.33", "O -3.83 0.00 2.33"], "highest_saddle": ["Zn 0.00 0.00 0.00", "O 0.00 1.04 -1.62", "O 0.00 -1.04 1.62", "O -1.77 -0.92 -0.77", "O 1.77 -0.92 -0.77", "O 1.77 0.92 0.77", "O -1.77 0.92 0.77", "Ti 2.06 1.03 -1.29", "Ti -2.06 1.03 -1.29", "Ti 2.06 -1.03 1.29", "Ti -2.06 -1.03 1.29", "O 0.00 -2.85 -1.59", "O 0.00 2.85 1.59", "O -1.98 -2.83 0.80", "O 1.98 -2.83 0.80", "O 1.98 2.83 -0.80", "O -1.98 2.83 -0.80", "Ti -1.89 -2.83 -1.21", "Ti 1.89 -2.83 -1.21", "Ti -1.89 2.83 1.21", "Ti 1.89 2.83 1.21", "Ti 0.00 0.96 -3.58", "Ti 0.00 -0.96 3.58", "O -1.93 0.97 -3.19", "O 1.93 0.97 -3.19", "O 1.93 -0.97 3.19", "O -1.93 -0.97 3.19", "O 0.00 -0.93 -3.97", "O 0.00 0.93 3.97", "O 3.84 0.89 -1.60", "O -3.84 0.89 -1.60", "O -3.84 -0.89 1.60", "O 3.84 -0.89 1.60"]}, "warnings_in_any_run_including_those_set_aside": {"cutoff_below_recommended": "The cutoff of 420 eV is below the recommended 500 eV.", "lost_moment": "An atom or the cell lost its initial magnetic moment."}, "run_times": ["a first look at one charge, with several r²SCAN relaxations side by side, in our DFT code (97 atoms): 160 s on 16 vCPUs (AMD EPYC).", "a stretch of the search, which is many r²SCAN relaxations and elastic bands, in our DFT code, 2 runs (97 to 217 atoms): 1,381 to 2,276 s each on 16 vCPUs (AMD EPYC).", "r²SCAN single point, in our DFT code, 2 runs (97 atoms): 22 to 29 s each on 16 vCPUs (AMD EPYC).", "r²SCAN single point, at the higher cutoff and on the finer mesh, in our DFT code, 2 runs (217 atoms): 205 to 223 s each on 16 vCPUs (AMD EPYC).", "relaxations in r²SCAN and then in HSE06, in our DFT code (97 atoms): 87 s on 16 vCPUs (AMD EPYC).", "elastic bands in r²SCAN and then in HSE06, with their ends' relaxations, in our DFT code (97 atoms): 464 s on 16 vCPUs (AMD EPYC).", "HSE06 single point, in our DFT code (97 atoms): 66 s on 16 vCPUs (AMD EPYC).", "r²SCAN single points that test a closed shell against spin-polarised states, in our DFT code, 3 runs (97 to 217 atoms): 57 to 336 s each on 16 vCPUs (AMD EPYC)."]}